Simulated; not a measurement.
{"formula": "K2Np3VO12", "space_group": "C2/m", "property": "relaxed structure and formation energy", "method": {"name": "r²SCAN", "program": "dft", "known_error": "On compounds of Pa to Cm in our tests, with or without rVV10, it missed over 50 measured formation enthalpies by 0.07 to 0.08 eV per atom and 147 volumes by 2.2% on average."}, "notes": ["The values with spin–orbit coupling rest on a further run, with no atom moved and the spins started along c. All the others leave it out. With Pa to Cm we haven't tested the coupling's effect on the formation energy against measurement, and it can differ much between functionals and between programs.", "The hull is built from a list of measured and predicted phases of these elements, in the same method. Most of those were relaxed by a learned potential and then loosely by DFT, which in a few left the potential's cell as it was.", "In our tests the cohesive energies of 22 transition metals missed by 0.4 eV per atom on average, and a compound carries its elements' errors in proportion.", "In our tests the cohesive energies of Th to Cm missed by up to 1 eV per atom.", "A label such as Np1 counts that element's sites, in the structure's order.", "The formation energy is relative to bcc K, α-Np, bcc V and O₂ molecules.", "Our list of phases has no other structure of this formula, so none was compared.", "A partly filled 5f shell has several states in r²SCAN, and a calculation can end in one that is up to 0.1 eV per atom above the lowest, with another gap and another ranking of the magnetic orders. An order of the 5f electrons can distort a crystal far more here than it really does: in our tests it strained a cubic one by 3.5%.", "The moments on neptunium are the spins alone, without the orbital moment, which opposes the spin and is usually as large or larger. The real moments on neptunium, and their order, may be quite different, or they may vanish.", "Neptunium has no stable isotope, so this crystal is radioactive.", "With spin–orbit coupling a gap in r²SCAN is usually too narrow, so it needn't be nearer the real one than the gap without.", "r²SCAN can choose the wrong magnetic order, or give one to a crystal that really has none."], "values": {"formation_energy_eV_per_atom": -2.797, "energy_above_hull_meV_per_atom": 104, "cohesive_energy_eV_per_atom": 5.77, "band_gap_eV": 0.63, "gap_is_direct": false, "least_direct_gap_eV": 0.76, "density_g_per_cm3": 5.58, "volume_Å3_per_atom": 17.08, "magnetic_order": "ferrimagnetic", "kind_of_order_is_decided_in_this_method": true, "net_moment_μB_per_formula_unit": 2.0, "formation_energy_with_spin_orbit_eV_per_atom": -2.843, "band_gap_with_spin_orbit_eV": 0.45, "dimensions_of_bonding": 3, "is_polar": false, "nearest_neighbours_Å": {"V–O": 1.79, "Np–O": 1.91, "K–O": 3.2}, "neighbours": {"K": "9 O at 3.20 to 3.46 Å [6 more O at 3.95 to 4.06 Å]", "Np1 and Np2": "6 O at 1.91 to 2.19 Å [NpO₆ octahedron, uneven bonds]", "V": "6 O (2 at 1.79 and 4 at 1.99 Å) [VO₆ octahedron, uneven bonds, angles 87 to 93°]", "O1 and O3": "1 V at 1.79 to 1.99 Å, 1 Np at 1.91 to 2.12 Å and 1 K at 3.20 to 3.26 Å", "O2 and O4": "2 Np at 2.02 to 2.19 Å (134 to 135° apart) and 2 K at 3.21 to 3.46 Å"}, "shortest_distances_of_other_pairs_Å": {"Np–V": 3.69, "Np–Np": 3.88, "K–Np": 3.98}, "lowest_mixture_of_other_formulas": [{"formula": "K2Np2O7", "space_group": "Imma", "share_of_atoms": 0.428, "formation_energy_eV_per_atom": -2.895, "structure_is_from": "Alexandria"}, {"formula": "K3V5O14", "space_group": "P31m", "share_of_atoms": 0.244, "formation_energy_eV_per_atom": -2.544, "structure_is_from": "the Materials Project"}, {"formula": "Np2O5", "space_group": "C2/c", "share_of_atoms": 0.194, "formation_energy_eV_per_atom": -3.315, "structure_is_from": "the Materials Project"}, {"formula": "NpO3", "space_group": "I4/mcm", "share_of_atoms": 0.133, "formation_energy_eV_per_atom": -2.971, "structure_is_by_analogy": true}], "energy_above_that_mixture_meV_per_atom": 104}, "structure": {"cell": {"a": 12.525, "b": 7.788, "c": 7.425, "beta": 121.93}, "sites": [["K", "4i", 0.3555, 0, 0.1502], ["Np", "2a", 0, 0, 0], ["Np", "4f", 0.25, 0.25, 0.5], ["V", "2c", 0, 0, 0.5], ["O", "4i", 0.0579, 0, 0.7785], ["O", "4i", 0.3251, 0, 0.5628], ["O", "8j", 0.1229, 0.1856, 0.5557], ["O", "8j", 0.1305, 0.1838, 0.164]], "relaxed_in": "r²SCAN", "before_relaxation": {"source": "a calculated one from the Alexandria database", "space_group": "R-3m", "cell": {"a": 7.846, "c": 17.812}, "sites": [["K", "6c", 0, 0, 0.3685], ["Np", "9d", 0.5, 0, 0.5], ["V", "3a", 0, 0, 0], ["O", "18h", 0.1231, 0.8769, 0.9372], ["O", "18h", 0.1288, 0.8712, 0.1948]]}}, "notes_on_the_results": {"notes": ["DFT reaches this structure both by itself and after a learned potential has taken the relaxation's first steps. No distortion of lower symmetry was looked for, except any that an order of spins or orbitals brings, so the crystal may be unstable against one.", "The crystal's relaxation began in space group R-3m with 18 atoms in the primitive cell, and didn't keep that symmetry.", "Through its 6 O, each Np shares corners with 4 Np (Np–O–Np 134 to 135°) and 2 V. Through its 6 O, V shares corners with 6 Np. That count leaves out K.", "The band gap is indirect, from the zone-boundary point k = (0, 0, 0.5) to the zone-boundary point k = (1, 0, −0.5). Both edges of the gap belong to the majority spin. The least direct gap within one spin lies at the zone-boundary point k = (0, 0, 0.5). r²SCAN puts the filled 5f levels of neptunium too high and the empty ones too low, so the real gap may be much wider than r²SCAN's, as it was by 1.5 to 2 eV in our tests of three dioxides. Here k is in the reciprocal axes of the conventional cell.", "Spin–orbit coupling changes the gap by at most a third, and on average narrows the direct gaps by under a third of the least one, so the bands are taken not to be inverted by it."]}, "run_times": {"relaxation_and_ground_state": ["The learned potential PET-OMat, first guess at the structure, which DFT may not use (18 atoms): 14 s on 4 vCPUs (AMD EPYC).", "r²SCAN single point, 6 runs (18 atoms): from 38 s (3×3×3 k-mesh, spin-polarised) to 86 s (98 k-points, spin-polarised, light settings) on 4 vCPUs (Intel Xeon), summing to 6.0 min.", "r²SCAN single point, 22 runs (spin-polarised): from 14 s (18 atoms, 108 k-points, light settings) to 8.8 min (36 atoms, 98 k-points) on 16 vCPUs, summing to 32 min.", "r²SCAN relaxation, 8 runs (spin-polarised): from 40 s (18 atoms, 5×5×5 k-mesh, 6 steps) to 26 min (36 atoms, 32 k-points, 23 steps) on 16 vCPUs, summing to 50 min.", "r²SCAN single point with band energies, 4 runs (18 atoms, spin-polarised): from 41 s (196 k-points, bands at 145 k-points) to 83 s (196 k-points, bands at 15 k-points) on 16 vCPUs, summing to 4.2 min.", "r²SCAN+SOC single point with band energies, 2 runs (18 atoms, 48 k-points): 3.5 min (bands at 15 k-points) and 14 min (with a search for the band edges over many further k-points) on 16 vCPUs (Intel Xeon).", "Together these used 28 vCPU-hours."]}}